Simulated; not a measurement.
{"formula": "LaNi4Al6", "space_group": "P-6m2", "property": "electric field gradients and quadrupole couplings", "method": {"name": "r²SCAN", "program": "our DFT code", "known_error": "In our tests on 74 crystals, 83 quadrupole couplings of various elements lay typically 10% from the measured ones, and within 25% four times in five, though small ones can be far off."}, "notes": ["The gradients are for atoms at rest. Vzz is the tensor's principal value of largest size. A coupling is the size of eQVzz/h, for the isotope's tabulated quadrupole moment Q (Stone, IAEA, INDC(NDS)-0833, 2021). A site's number counts its element's sites in the structure's order."], "caution": "Some of these results are doubtful; see the notes after them.", "values": {"sites": {"La": {"Vzz_1e21_V_per_m2": -9.36, "asymmetry": 0.0, "isotope": "139La", "quadrupole_coupling_size_MHz": 46.6, "highest_NQR_line_MHz": 9.99}, "Ni1": {"Vzz_1e21_V_per_m2": -3.05, "asymmetry": 0.0, "isotope": "61Ni", "quadrupole_coupling_size_MHz": 12.0, "highest_NQR_line_MHz": 5.98}, "Ni2": {"Vzz_1e21_V_per_m2": -2.08, "asymmetry": 0.22, "isotope": "61Ni", "quadrupole_coupling_size_MHz": 8.13, "highest_NQR_line_MHz": 4.1}, "Al1": {"Vzz_1e21_V_per_m2": -0.62, "asymmetry": 0.59, "Vzz_axis": "along c", "isotope": "27Al", "quadrupole_coupling_size_MHz": 2.19, "highest_NQR_line_MHz": 0.62}, "Al2": {"Vzz_1e21_V_per_m2": -0.9, "asymmetry": 0.07, "Vzz_axis": "at right angles to c", "isotope": "27Al", "quadrupole_coupling_size_MHz": 3.2, "highest_NQR_line_MHz": 0.959}}}, "structure": {"cell": {"a": 6.93, "c": 3.969}, "sites": [["La", "1a", 0, 0, 0], ["Ni", "1c", "1/3", "2/3", 0], ["Ni", "3k", 0.7884, 0.2116, 0.5], ["Al", "3j", 0.533, 0.467, 0], ["Al", "3k", 0.2036, 0.7964, 0.5]], "relaxed_in": "r²SCAN", "starting_structure": "a calculated one from the Alexandria database"}, "ground_state": {"method": "r²SCAN", "program": "our DFT code", "energy_above_hull_meV_per_atom": 65, "magnetic_order": "none"}, "notes_on_the_results": {"notes": ["By Löwdin's projections, Al1's p orbital along the axis of Vzz holds 0.81 electrons, and the two across it 0.76 each on average; Al2's p orbital along the axis of Vzz holds 0.79 electrons, and the two across it 0.75 each on average. These counts move charge from anions to cations, so they compare only between sites with like neighbours, and to about 0.03 electron. In our tests an imbalance of under 0.2 electron followed the gradient poorly.", "The gradient at Ni1 and Ni2 is less sure than the known error says. In our repeats of gradients over 0.3 × 10²¹ V/m² that passed our other checks, our DFT code's and VASP's sizes differed by over a quarter at 17 of 48 sites of Ni and 12 of 44 of Ir, against 4% of all others.", "At La, Ni1 and Ni2, a coarser mesh of k-points may change the gradient by up to a quarter, or by 0.04 × 10²¹ V/m² where it is small."]}, "run_times": {"this_property": ["Our DFT code, r²SCAN single point with electric field gradients, 2 runs (11 atoms): 26 s (637 k-points) and 44 s (1,296 k-points) on 4 vCPUs (AMD EPYC).", "Our DFT code, r²SCAN single point (11 atoms, 637 k-points): 35 s on 4 vCPUs (AMD EPYC).", "Together these used 7.0 vCPU-minutes."]}}